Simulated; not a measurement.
{"reaction": "[Ir(NH₃)₄(H₂O)₂]⁴⁺ + e⁻ ⇌ [Ir(NH₃)₄(H₂O)₂]³⁺", "what": "Reduction of Ir(IV) with 4 × ammonia, at a net charge of +4, to Ir(III), with no proton", "ligand": {"name": "ammonia", "as_a_neutral_molecule": "NH₃", "SMILES_without_its_movable_protons,_and_with_its_donors_numbered": "[NH3:1]"}, "about": "An equilibrium in water at 25 °C and infinite dilution, of the sort that decides what wet etches, cleans and polishes dissolve and keep in solution. A complex here has one central atom, and is given in its lowest form found, with whatever number of bound waters that has. Ions and ligands are crossed to fill series, so many of these species would really precipitate, polymerise or react further, or form too slowly to be seen, and none of that is considered.", "series": ["Reduction of M(IV) with 4 × ammonia, at a net charge of +4, to M(III), with no proton", "Reduction of Ir(IV) with 4 × L, at a net charge of +4, to Ir(III), with no proton", "Reduction of Ir(IV) with n × ammonia, at a net charge of +4, to Ir(III), with no proton", "Reduction of Ir(IV) with 4 × ammonia, at a net charge of q, to Ir(III), with no proton"], "method": {"solvent": "There are two models of the water, both inside a continuum. The fuller one gives each solute 12 explicit outer waters, beyond any that are bound to its centre. The other has no outer waters. The continuum has no hydrogen bonds, and hydrates small or highly charged ions too weakly, so without outer waters a reaction that neutralises charge is often too favourable by many powers of ten.", "structures": "The learned potential OrbMol-v2, with a cheap continuum and corrections from DFT, searched the number of bound waters, the donors, the protons' places, the shape and the conformation. The lowest forms were then relaxed in B3LYP-D4 by PySCF, in C-PCM water with SMD's radii, with def2-SVP on H to F, def2-TZVP on heavier atoms (less the main groups' f functions), and diffuse functions on N, chalcogens and halogens. They were ranked by their free energy in ωB97M-V, the main method, less 8 kJ/mol for each bound water, which is our estimate of its gain from outer waters. The lowest was given outer waters, as were any close second and any likely form with one or two more bound waters, which may last only among outer ones. The lowest of those was then taken, by that method and the potential's vibrations, or by DFT's own where those were in doubt. It's used in every method. The model with no outer waters uses the form from which that cluster was begun, which needn't be its own lowest. Except under its clusters, a species is described below as it is with no outer waters.", "outer_waters": "The learned potential searched about 250 arrangements of the outer waters on that form, and B3LYP-D4 relaxed the whole of the likeliest cluster in which the solute keeps its protons and ligands. Its vibrations are from one-sided differences of DFT's forces, less the potential's estimate of their anharmonic error. A solute X has the chemical potential of X(H₂O)₁₂, less that of (H₂O)₁₂ at a twelfth of the liquid's concentration. One minimum so stands for the liquid's many arrangements. Bound waters may come off as it relaxes, which leaves more than 12 outer ones, and those further ones are subtracted at water's own chemical potential. The solute's conformation isn't searched again among the waters, so it may keep an inner hydrogen bond that they would really open. A free ligand, or an ion with only water's ligands, usually has the mean of two or three independent searches. Any CCSD(T) value with outer waters is ωB97M-V's, plus what CCSD(T) changes in the reaction without them, in which each proton is for this counted as H₃O⁺ less H₂O. There is none if a species has another form among the waters.", "free_energies": "All methods share the terms for nuclear motion: a rigid rotor with B3LYP-D4's unscaled harmonic vibrations, from differences of its forces, with Grimme's free-rotor entropy for modes under about 100 cm⁻¹. Small imaginary wavenumbers, which waters' nearly free turns often give, count as real. The terms include the spin's multiplicity and the symmetry number, which for a complex and its clusters is that of its donors on the nearest ideal polyhedron, halved if it's chiral and its ligand isn't. A linear complex has the whole molecule's, if that is larger. Other forms, conformers and orbital degeneracy aren't counted. Solutes are at 1 mol/L, and water is the pure liquid.", "further_searches": "In a cluster of [Ir(NH₃)₄(H₂O)₂]⁴⁺, the centre took an electron from an outer water, so that it was no longer this ion. The outer waters were searched again, with a closed-shell element standing in for the centre in the learned potential, and that cluster is used.", "energies": "Final energies are single points by PySCF, in the def2-TZVPD basis with density fitting, in SMD's continuum of water at 25 °C, with SMD18's radii for Br and I and at least 2 Å for each metal. Elements past Kr have def2's scalar-relativistic core potentials, and there is no other relativity, no spin–orbit coupling and no counterpoise correction. The second continuum is C-PCM, with 1.2 times the van der Waals radii (1.32 Å for H, and at least 2.4 Å for metals) and no surface tensions. The values in a vacuum are on the same structures. There most ions with two or more negative charges don't bind their last electrons, which only the basis holds in. Open shells are unrestricted. Several fillings of the centre's open shell were tried where its levels lie close.", "water": "With outer waters, a water molecule's chemical potential is the step from (H₂O)₁₂ to (H₂O)₁₃, by the means of about 16 searches of each. Without them, it's that of one molecule in the continuum, at 55.34 mol/L.", "protons": "With outer waters, the proton's chemical potential is calculated, as the step from (H₂O)₁₂ to H⁺(H₂O)₁₂. Without them it isn't calculated: its hydration free energy is −1112.5 kJ/mol, which Tissandier and colleagues derived from measurements (as given by Kelly, Cramer and Truhlar, J. Phys. Chem. B 111, 408).", "electrons": "The electron is at the standard hydrogen electrode, with H₂ gas at 1 bar calculated in the same method.", "properties": "Charges, spins and Wiberg's bond orders are of ωB97M-V's orbitals in SMD, in intrinsic atomic orbitals that are built on the free atoms' Hartree–Fock orbitals. The frontier levels are that calculation's too, where the lowest empty one is often a diffuse state, and the dipole is about the centre of mass.", "tests": "Of 464 species that were searched again with twice the starts, 13 came out over 14 kJ/mol lower with outer waters, which is 2.5 powers of ten in a constant, and 13 as much higher. The largest fall was 25 kJ/mol. Of 925 searches of outer waters on ions that had several, 1 ended over 25 kJ/mol above their middle one, or the lower of two. Such a stray is left out, but wouldn't be noticed in a complex with a ligand, which nearly always has only one. In 189 reactions with no outer waters, ωB97M-V/def2-QZVPPD was 2.9 kJ/mol from the main method on average (4.2% of their free energies' mean size). In 189 reactions with no outer waters, ωB97M-V by Psi4 was 0.9 kJ/mol from the main method on average (1.3% of their free energies' mean size).", "runs": "The runs below include those on rival forms, whose warnings needn't apply to the forms that are used."}, "doubts": ["Some of these results are doubtful; see the notes after them."], "results": [{"model": "with 12 outer waters", "equation": "[Ir(NH₃)₄(H₂O)₂]⁴⁺ + e⁻ ⇌ [Ir(NH₃)₄(H₂O)₂]³⁺", "known_error": "Against 76 potentials that were measured, or follow from measured constants, ωB97M-V's values with 12 outer waters were 0.20 V off on average (34% of their mean size), with a mean error of +0.12. The other methods' average misses were: PBE0-D3(BJ) 0.19, r²SCAN-D4 0.31, CCSD(T) 0.08 (on 12). Between like-charged cases that differ only in the ion or the ligand, the 104 changes were off by 35% of their measured mean size, and 96% of the 83 of 0.2 V or more had the right sign. Within one oxidation state, the 46 changes were off by 14% of their measured mean size, and 100% of the 35 of 0.2 V or more had the right sign. The check of ωB97M-V, whose marks were 0.3 V, 50% and 85%, was passed. For the 5 with this ligand, the mean error was +0.09, with a standard deviation of 0.03. Too few have this case's charges or this ion to give an error for those.", "scatter": "Independent searches of one solute's outer waters scatter by about 6 kJ/mol, which here is a standard deviation of about 0.08 in the value.", "standard potential against the hydrogen electrode, in V": {"ωB97M-V": 2.22, "PBE0-D3(BJ)": 1.98, "r²SCAN-D4": 1.68}, "agreement": "The 3 methods agree in sign, and span 0.54, or 24% of ωB97M-V's value. They share the structures and the model of the water, whose errors aren't in that spread."}, {"model": "with no outer waters", "equation": "[Ir(NH₃)₄(H₂O)₂]⁴⁺ + e⁻ ⇌ [Ir(NH₃)₄(H₂O)₂]³⁺", "known_error": "Against 76 potentials that were measured, or follow from measured constants, ωB97M-V's values with no outer waters were 0.47 V off on average (83% of their mean size), with a mean error of +0.43. The other methods' average misses were: PBE0-D3(BJ) 0.36, r²SCAN-D4 0.27, LC-ωPBE-D3(BJ) 0.44, CCSD(T) 0.29 (on 12). Between like-charged cases that differ only in the ion or the ligand, the 104 changes were off by 29% of their measured mean size, and 99% of the 83 of 0.2 V or more had the right sign. Within one oxidation state, the 46 changes were off by 18% of their measured mean size, and 100% of the 35 of 0.2 V or more had the right sign. The check of ωB97M-V, whose marks were 0.3 V, 50% and 85%, was missed. For the 5 with this ligand, the mean error was +0.44, with a standard deviation of 0.12. Too few have this case's charges or this ion to give an error for those.", "standard potential against the hydrogen electrode, in V": {"ωB97M-V": 3.12, "PBE0-D3(BJ)": 2.79, "r²SCAN-D4": 2.53, "LC-ωPBE-D3(BJ)": 2.82}, "agreement": "The 4 methods agree in sign, and span 0.59, or 19% of ωB97M-V's value. They share the structures and the model of the water, whose errors aren't in that spread.", "in_another_continuum": {"ωB97M-V in C-PCM": 3.62}}], "free_energy's_parts_kJ_per_mol, with H₂ as the reductant": {"ωB97M-V energy in a vacuum": -621.1, "ωB97M-V SMD solvation": 1447.9, "the protons' cited hydration": -1112.5, "B3LYP-D4 nuclear motion, with spin and symmetry": -15.4, "total with no outer waters": -301.2, "ωB97M-V change to the model with outer waters": 86.6, "total with 12 outer waters": -214.6}, "species": [{"species": "[Ir(NH₃)₄(H₂O)₂]⁴⁺", "spin": "doublet", "spins_tried": ["doublet"], "ωB97M-V_⟨S²⟩": 0.753, "coordination_number": 6, "shape": "octahedral", "opposite_each_other": ["H₂O and NH₃", "H₂O and NH₃", "NH₃ and NH₃"], "bonds_to_the_centre": [{"donor": "NH₃", "B3LYP-D4_lengths_Å": [2.048, 2.049, 2.106, 2.107], "ωB97M-V_bond_orders": [0.58, 0.58, 0.46, 0.46]}, {"donor": "H₂O", "B3LYP-D4_lengths_Å": [2.013, 2.016], "ωB97M-V_bond_orders": [0.46, 0.46]}], "ωB97M-V_charges_e": {"Ir": 1.64, "NH₃, on average": 0.42, "H₂O, on average": 0.34}, "ωB97M-V_spin_on_the_centre": 0.86, "most_positive_proton": {"on": "O", "ωB97M-V_charge_e": 0.48, "B3LYP-D4_bond_length_Å": 0.978}, "ωB97M-V_levels_eV": {"highest filled": -12.733, "lowest empty": -4.12}, "ωB97M-V_dipole_D": 1.91, "ωB97M-V_SMD_solvation_energy_kJ_per_mol": -3307.2, "B3LYP-D4_zero_point_energy_kJ_per_mol": 558.5, "symmetry_number": 2, "searched": {"relaxations by the learned potential": 440, "constitutions ranked by DFT": 8, "forms that DFT began to relax": 18}, "B3LYP-D4_harmonic_wavenumbers_cm⁻¹": "18i 23 70 108 163 181 188 205 225 255 262 266 275 279 282 292 319 487 502 510 531 548 576 795 819 844 864 900 916 928 931 947 961 1385 1389 1405 1408 1551 1557 1573 1577 1581 1590 1592 1604 1671 1695 3386 3390 3412 3418 3478 3479 3493 3494 3509 3512 3516 3521 3628 3643 3722 3724", "B3LYP-D4_atoms_Å": "Ir 0.000 0.000 0.000; N -1.781 0.941 -0.375; H -1.743 1.958 -0.219; H -2.035 0.801 -1.364; H -2.561 0.573 0.187; N -0.172 0.684 1.923; H -0.979 0.288 2.425; H -0.246 1.709 1.985; H 0.671 0.413 2.452; N -1.033 -1.750 0.555; H -0.455 -2.366 1.142; H -1.888 -1.552 1.090; H -1.320 -2.303 -0.262; N 1.018 1.768 -0.524; H 0.559 2.613 -0.160; H 1.087 1.887 -1.543; H 1.978 1.776 -0.158; O 0.085 -0.632 -1.912; O 1.747 -0.891 0.453; H 2.615 -0.441 0.443; H -0.388 -1.420 -2.248; H 1.834 -1.760 0.893; H 0.351 -0.068 -2.666", "its_clusters_with_outer_waters": [{"hydrogen_bonds_given_to_the_outer_waters": 12, "hydrogen_bonds_taken_from_them": 0, "ωB97M-V_charge_on_them_e": 0.87, "B3LYP-D4_bonds_to_the_centre_Å": {"NH₃": [2.061, 2.068, 2.101, 2.102], "H₂O": [1.981, 1.997]}, "ωB97M-V_chemical_potential_less_that_with_no_outer_waters_kJ_per_mol": -107.6}], "the_first_cluster's_B3LYP-D4_atoms_Å": "Ir 0.000 0.000 0.000; N -1.933 0.680 -0.221; H -2.029 1.649 0.139; H -2.185 0.692 -1.215; H -2.616 0.086 0.280; N -0.061 0.628 1.970; H -1.020 0.677 2.360; H 0.344 1.573 2.110; H 0.462 -0.031 2.557; N -0.707 -1.873 0.641; H -0.005 -2.382 1.192; H -1.564 -1.773 1.209; H -0.947 -2.471 -0.156; N 0.672 1.879 -0.659; H -0.042 2.606 -0.549; H 0.926 1.851 -1.656; H 1.499 2.215 -0.150; O -0.021 -0.639 -1.892; O 1.864 -0.590 0.317; H 2.710 -0.014 0.154; H 0.242 -1.638 -2.064; H 2.059 -1.492 0.752; H 0.471 -0.052 -2.572; O 3.915 0.802 -0.178; H 4.016 0.613 -1.152; H 4.714 0.452 0.248; O 0.763 -2.980 -2.337; H 1.741 -2.913 -2.164; H 0.425 -3.639 -1.711; O 3.069 3.267 0.773; H 3.496 2.451 0.428; H 3.306 3.970 0.150; O -2.740 1.397 2.981; H -2.780 1.718 3.894; H -2.564 2.186 2.417; O 3.824 -0.004 -2.735; H 3.722 -0.970 -2.528; H 4.576 0.065 -3.343; O 1.364 0.903 -3.390; H 1.188 0.955 -4.342; H 2.301 0.592 -3.284; O 3.399 -2.574 -1.944; H 3.626 -2.602 -1.001; H 3.976 -3.252 -2.381; O 0.725 3.405 2.216; H 0.865 3.800 3.089; H 1.594 3.448 1.752; O -1.839 3.265 1.152; H -0.934 3.474 1.481; H -2.251 4.114 0.935; O -3.258 -0.999 1.767; H -4.160 -1.346 1.829; H -3.231 -0.194 2.334; O 4.922 -4.386 -3.271; H 5.874 -4.324 -3.092; H 4.699 -5.311 -3.079; O 2.126 -2.883 1.418; H 2.510 -3.579 0.859; H 2.639 -2.901 2.242"}, {"species": "[Ir(NH₃)₄(H₂O)₂]³⁺", "spin": "singlet", "spins_tried": ["singlet"], "coordination_number": 6, "shape": "octahedral", "opposite_each_other": ["H₂O and NH₃", "H₂O and NH₃", "NH₃ and NH₃"], "bonds_to_the_centre": [{"donor": "NH₃", "B3LYP-D4_lengths_Å": [2.062, 2.062, 2.098, 2.099], "ωB97M-V_bond_orders": [0.53, 0.53, 0.44, 0.44]}, {"donor": "H₂O", "B3LYP-D4_lengths_Å": [2.121, 2.122], "ωB97M-V_bond_orders": [0.3, 0.3]}], "ωB97M-V_charges_e": {"Ir": 1.2, "NH₃, on average": 0.34, "H₂O, on average": 0.22}, "most_positive_proton": {"on": "O", "ωB97M-V_charge_e": 0.449, "B3LYP-D4_bond_length_Å": 0.974}, "ωB97M-V_levels_eV": {"highest filled": -10.246, "lowest empty": 0.449}, "ωB97M-V_dipole_D": 0.45, "ωB97M-V_SMD_solvation_energy_kJ_per_mol": -1859.4, "B3LYP-D4_zero_point_energy_kJ_per_mol": 557.3, "symmetry_number": 2, "searched": {"relaxations by the learned potential": 220, "constitutions ranked by DFT": 3, "forms that DFT began to relax": 9}, "B3LYP-D4_harmonic_wavenumbers_cm⁻¹": "61 71 80 96 105 148 185 192 198 214 216 228 235 249 256 421 427 464 515 527 536 619 690 751 758 796 816 821 843 845 852 867 920 1323 1326 1357 1365 1585 1587 1589 1591 1591 1595 1598 1600 1614 1634 3419 3420 3422 3425 3514 3516 3516 3516 3522 3523 3525 3526 3710 3712 3778 3781", "B3LYP-D4_atoms_Å": "Ir 0.000 0.000 0.000; N -1.736 -1.178 -0.061; H -1.640 -1.942 -0.739; H -1.971 -1.615 0.838; H -2.564 -0.642 -0.344; N 1.735 1.179 0.005; H 2.439 0.834 -0.656; H 2.197 1.226 0.920; H 1.532 2.147 -0.267; N -0.662 0.973 1.692; H -1.155 1.842 1.454; H -1.316 0.413 2.251; H 0.101 1.238 2.325; N 0.919 -1.440 1.154; H 0.290 -1.843 1.858; H 1.253 -2.225 0.582; H 1.735 -1.087 1.667; O 0.634 -1.027 -1.744; O -0.905 1.519 -1.173; H -1.879 1.523 -1.187; H 1.597 -1.136 -1.837; H 0.336 -0.612 -2.573; H -0.628 1.517 -2.107", "its_clusters_with_outer_waters": [{"hydrogen_bonds_given_to_the_outer_waters": 11, "hydrogen_bonds_taken_from_them": 0, "ωB97M-V_charge_on_them_e": 0.53, "B3LYP-D4_bonds_to_the_centre_Å": {"NH₃": [2.065, 2.071, 2.097, 2.098], "H₂O": [2.116, 2.121]}, "ωB97M-V_chemical_potential_less_that_with_no_outer_waters_kJ_per_mol": -28.1}], "the_first_cluster's_B3LYP-D4_atoms_Å": "Ir 0.000 0.000 0.000; N -1.624 -1.153 -0.659; H -1.358 -2.105 -0.945; H -2.352 -1.264 0.050; H -2.085 -0.732 -1.470; N 1.652 1.143 0.605; H 2.392 1.125 -0.104; H 2.068 0.802 1.482; H 1.409 2.127 0.749; N -1.047 0.597 1.677; H -1.628 1.417 1.479; H -1.688 -0.142 2.002; H -0.458 0.843 2.484; N 0.720 -1.656 1.014; H -0.022 -2.159 1.510; H 1.158 -2.332 0.377; H 1.419 -1.399 1.721; O 1.062 -0.539 -1.755; O -0.714 1.714 -1.015; H -1.688 1.850 -0.829; H 1.231 -1.525 -1.811; H 0.527 -0.286 -2.543; H -0.667 1.544 -1.989; O -1.077 -1.522 4.753; H -1.424 -1.782 5.620; H -0.265 -2.076 4.609; O -0.708 0.642 -3.498; H -0.536 1.080 -4.345; H -1.682 0.487 -3.453; O -3.326 1.862 -0.591; H -3.715 1.216 0.061; H -3.764 2.712 -0.433; O 0.266 0.854 4.356; H -0.277 0.085 4.657; H 0.323 1.458 5.111; O 2.363 -0.428 3.213; H 1.709 0.132 3.703; H 3.235 -0.200 3.569; O 1.282 -2.790 4.273; H 1.771 -2.024 3.892; H 1.244 -3.444 3.557; O -4.477 -0.025 0.955; H -4.660 -0.640 0.207; H -3.928 -0.535 1.584; O 1.447 -3.138 -1.578; H 2.030 -3.610 -2.191; H 0.559 -3.565 -1.651; O -1.134 -4.012 -1.565; H -1.536 -4.253 -2.415; H -1.323 -4.761 -0.978; O -2.785 -1.655 2.605; H -2.581 -2.472 2.126; H -2.214 -1.676 3.413; O -3.410 0.356 -2.906; H -3.992 0.677 -3.613; H -3.471 1.027 -2.184; O -4.909 -1.508 -1.368; H -4.390 -0.946 -1.984; H -4.456 -2.365 -1.373"}], "notes_on_the_results": {"doubts": ["[Ir(NH₃)₄(H₂O)₂]⁴⁺: In a cluster with outer waters: It has an imaginary wavenumber of 123i cm⁻¹, which was counted as real, so it may not be a minimum.", "[Ir(NH₃)₄(H₂O)₂]⁴⁺: Other clusters with outer waters were dropped as DFT relaxed them (in 1 attempt, the centre took an electron from an outer water), so any that lasted may be untypical."]}, "run_times": ["a search by a learned potential (OrbMol-v2, with a cheap continuum), with single points and forces by B3LYP-D4 in C-PCM water in PySCF, 3 runs (23 to 26 atoms): 193 to 299 s each on 16 vCPUs (AMD EPYC).", "relaxation of the likeliest forms by B3LYP-D4 in C-PCM water, in PySCF, 3 runs (23 to 26 atoms): 663 to 1,707 s each on 8 vCPUs (AMD EPYC).", "a search by a learned potential (OrbMol-v2, with a cheap continuum), with single points by B3LYP-D4 in C-PCM water in PySCF (3 atoms): 18 s on 8 vCPUs (AMD EPYC).", "relaxation of the likeliest forms by B3LYP-D4 in C-PCM water, in PySCF (3 atoms): 17 s on 4 vCPUs (AMD EPYC).", "vibrations by B3LYP-D4 in C-PCM water, in PySCF, 2 runs (2 to 3 atoms): 5 to 7 s each on 4 vCPUs (AMD EPYC).", "def2-TZVPD single points in PySCF, in four functionals in SMD water, and in ωB97M-V also in C-PCM and a vacuum, 9 runs (2 to 23 atoms): 5 to 717 s each on 4 vCPUs (AMD EPYC, Intel Xeon).", "vibrations by B3LYP-D4 in C-PCM water, in PySCF, 2 runs (23 atoms): 436 to 483 s each on 16 vCPUs (AMD EPYC, Intel Xeon).", "a search of outer waters by a learned potential (OrbMol-v2, with a cheap continuum), 2 runs (59 atoms): 1,364 to 1,777 s each on 32 vCPUs (AMD EPYC).", "relaxation with outer waters by B3LYP-D4 in C-PCM water, in PySCF, 2 runs (59 atoms): 1,141 to 3,805 s each on 16 vCPUs (AMD EPYC).", "def2-TZVPD single points in PySCF, in three functionals in SMD water, 2 runs (59 atoms): 1,906 to 1,931 s each on 16 vCPUs (AMD EPYC).", "a search of outer waters by a learned potential (OrbMol-v2, with a cheap continuum), with a closed-shell stand-in for the centre (59 atoms): 1,922 s on 32 vCPUs (AMD EPYC).", "relaxation with outer waters by B3LYP-D4 in C-PCM water, in PySCF (59 atoms): 1,949 s on 32 vCPUs (AMD EPYC).", "def2-TZVPD single points in PySCF, in three functionals in SMD water (59 atoms): 1,515 s on 32 vCPUs (Intel Xeon).", "vibrations with outer waters by B3LYP-D4 in C-PCM water, in PySCF, 6 runs (59 atoms): 1,778 to 3,023 s each on 32 vCPUs (AMD EPYC, Intel Xeon).", "relaxation by B3LYP-D4 in C-PCM water, in PySCF (2 atoms): 17 s on 4 vCPUs (AMD EPYC)."]}